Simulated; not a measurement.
{"formula": "Al9CrO12(BO3)2", "space_group": "P1", "property": "electronic permittivity and Born charges", "method": {"name": "HSE06 perturbation theory, with the ions held, on the structure from r²SCAN+U (U = 1 eV on Cr), in its magnetic order", "program": "dft", "known_error": "In our tests of HSE06 on 15 magnetic insulators, beside four in which it gave no value or didn't finish, the electronic permittivity was typically 6% from the measured one, and no crystal's mean error was much over 10%, except in two compounds of Eu, whose values were 20 and 51% too high."}, "notes": ["The indices and the reflectance, at normal incidence, hold well below the gap and above the vibrations, and the polarisability is by Clausius and Mossotti's relation. A single permittivity is a mean over directions, and the single index and the reflectance follow from the mean electronic permittivity. The principal indices are listed lowest first, and the birefringence is their spread.", "Tensors have x along a and y in the plane of a and b, and a Born tensor is that of the atom at its site's listed position, with a row for each direction of the field. An element's sites are numbered in the structure's order.", "The structure's stability wasn't tested in HSE06.", "The remaining notes are on the crystal's structure and ground state.", "In our tests on oxides, the gap in r²SCAN with a U missed measured ones by 0.5 eV on average, and was about as often too wide as too narrow.", "r²SCAN+U can choose the wrong magnetic order, or give one to a crystal that really has none."], "caution": "The crystal's structure or ground state is in some doubt; see the notes after the results.", "values": {"electronic_permittivity": 2.65, "refractive_index": 1.63, "principal_refractive_indices": [1.61, 1.623, 1.648], "birefringence": 0.038, "reflectance_below_the_gap": 0.057, "electronic_polarisability_Å3_per_formula_unit": 28.1, "electronic_permittivity_tensor": [[2.71, -0.01, 0.01], [-0.01, 2.64, -0.01], [0.01, -0.01, 2.59]], "born_charges_e": [{"site": "Al1", "mean": 2.66, "tensor": [[2.5, -0.1, 0.04], [-0.14, 2.58, -0.39], [0.1, -0.49, 2.9]]}, {"site": "Al2", "mean": 2.68, "tensor": [[2.48, 0.07, 0.14], [-0.03, 2.97, 0.34], [-0.03, 0.29, 2.59]]}, {"site": "Al3", "mean": 2.9, "tensor": [[3.48, 0.04, -0.1], [0.18, 2.73, -0.19], [0, -0.27, 2.49]]}, {"site": "Al4", "mean": 2.93, "tensor": [[2.86, 0.09, 0.18], [-0.03, 2.71, 0.34], [-0.05, 0.24, 3.22]]}, {"site": "Al5", "mean": 2.86, "tensor": [[2.87, -0.07, 0.09], [-0.11, 2.76, -0.31], [0.08, -0.21, 2.94]]}, {"site": "Al6", "mean": 3.0, "tensor": [[3.12, -0.03, -0.04], [-0.24, 3.02, 0.01], [-0.05, 0.16, 2.86]]}, {"site": "Al7", "mean": 2.67, "tensor": [[2.51, 0, -0.04], [0.16, 3.1, -0.26], [-0.11, -0.29, 2.4]]}, {"site": "Al8", "mean": 2.72, "tensor": [[2.48, -0.11, -0.11], [0.03, 2.81, 0.41], [0.03, 0.52, 2.86]]}, {"site": "Al9", "mean": 3.01, "tensor": [[3.13, 0.01, 0.02], [0.24, 3.02, 0.01], [0.04, 0.17, 2.87]]}, {"site": "Cr", "mean": 2.88, "tensor": [[3.23, -0.11, 0.13], [-0.27, 2.8, -0.09], [0.17, -0.18, 2.6]]}, {"site": "B1", "mean": 2.25, "tensor": [[2.86, -0.16, -0.17], [0.06, 1.94, 1.23], [0.07, 1.32, 1.96]]}, {"site": "B2", "mean": 2.23, "tensor": [[2.98, 0, 0], [0.22, 1.85, -1.18], [-0.16, -1.22, 1.87]]}, {"site": "O1", "mean": -1.92, "tensor": [[-1.83, 0.01, 0.01], [0.03, -2.08, 0.35], [0, 0.33, -1.85]]}, {"site": "O2", "mean": -1.8, "tensor": [[-1.08, 0.03, -0.1], [0.03, -2.15, 0.26], [0, 0.35, -2.18]]}, {"site": "O3", "mean": -1.78, "tensor": [[-2.04, 0.37, 0.27], [0.31, -1.75, 0.34], [0.21, 0.45, -1.53]]}, {"site": "O4", "mean": -1.89, "tensor": [[-1.92, 0, 0], [0.02, -1.69, 0.47], [0, 0.35, -2.06]]}, {"site": "O5", "mean": -1.86, "tensor": [[-2.1, -0.17, -0.31], [-0.11, -1.46, -0.49], [-0.21, -0.44, -2.02]]}, {"site": "O6", "mean": -1.83, "tensor": [[-2.02, -0.36, 0.26], [-0.31, -1.82, -0.34], [0.23, -0.45, -1.64]]}, {"site": "O7", "mean": -1.81, "tensor": [[-1.09, 0.06, -0.01], [-0.01, -2.28, -0.32], [-0.01, -0.32, -2.06]]}, {"site": "O8", "mean": -1.87, "tensor": [[-1.95, 0.24, 0.19], [0.18, -2.02, -0.42], [0.12, -0.43, -1.66]]}, {"site": "O9", "mean": -1.77, "tensor": [[-2.35, -0.14, -0.41], [-0.2, -1.58, -0.52], [-0.52, -0.5, -1.39]]}, {"site": "O10", "mean": -1.9, "tensor": [[-1.78, 0.01, 0.01], [-0.02, -1.82, 0.16], [0.01, 0.17, -2.11]]}, {"site": "O11", "mean": -1.74, "tensor": [[-2.24, -0.19, 0.43], [-0.29, -1.68, 0.67], [0.53, 0.66, -1.29]]}, {"site": "O12", "mean": -1.77, "tensor": [[-1.81, -0.32, -0.22], [-0.36, -1.92, 0.54], [-0.19, 0.64, -1.59]]}, {"site": "O13", "mean": -1.81, "tensor": [[-1.67, 0, 0], [-0.06, -1.84, 0.92], [0.03, 0.9, -1.94]]}, {"site": "O14", "mean": -1.75, "tensor": [[-1.74, 0.21, 0.26], [0.09, -1.69, -0.96], [0.08, -1.0, -1.82]]}, {"site": "O15", "mean": -1.8, "tensor": [[-1.97, 0.35, -0.25], [0.32, -1.81, -0.33], [-0.23, -0.44, -1.62]]}, {"site": "O16", "mean": -1.85, "tensor": [[-2.48, 0.2, 0.47], [0.2, -1.63, -0.55], [0.51, -0.54, -1.43]]}, {"site": "O17", "mean": -1.87, "tensor": [[-1.96, -0.1, -0.31], [-0.07, -1.56, -0.22], [-0.21, -0.22, -2.1]]}, {"site": "O18", "mean": -1.76, "tensor": [[-2.47, 0.18, -0.45], [0.15, -1.52, 0.53], [-0.43, 0.49, -1.29]]}]}, "structure": {"cell": {"a": 5.722, "b": 7.715, "c": 8.049, "alpha": 90.11, "beta": 110.69, "gamma": 90.12}, "sites": [["Al", "1a", 0, 0, 0], ["Al", "1a", 0.0391, 0.3507, 0.0849], ["Al", "1a", 0.1074, 0.1831, 0.7199], ["Al", "1a", 0.1812, -0.0037, 0.3721], ["Al", "1a", 0.2913, 0.5009, 0.6008], ["Al", "1a", 0.3728, 0.6835, 0.2575], ["Al", "1a", 0.4436, 0.8495, 0.8956], ["Al", "1a", 0.4829, 0.5019, 0.9784], ["Al", "1a", 0.8755, 0.6831, 0.2549], ["Cr", "1a", 0.6043, 0.185, 0.7192], ["B", "1a", 0.7256, 0.9594, 0.4553], ["B", "1a", 0.7537, 0.4642, 0.518], ["O", "1a", 0.0746, 0.8169, 0.1517], ["O", "1a", 0.093, 0.1468, 0.1933], ["O", "1a", 0.1915, 0.9834, 0.8703], ["O", "1a", 0.192, 0.6108, 0.3965], ["O", "1a", 0.2718, 0.1091, 0.5745], ["O", "1a", 0.293, 0.4842, 0.1098], ["O", "1a", 0.3846, 0.6472, 0.7839], ["O", "1a", 0.3991, 0.3193, 0.8266], ["O", "1a", 0.4828, 0.8976, 0.3929], ["O", "1a", 0.5483, 0.7455, 0.1052], ["O", "1a", 0.5729, 0.404, 0.5813], ["O", "1a", 0.6797, 0.9769, 0.8738], ["O", "1a", 0.6931, 0.591, 0.3936], ["O", "1a", 0.7946, 0.0866, 0.5797], ["O", "1a", 0.8058, 0.4834, 0.1051], ["O", "1a", 0.8991, 0.8954, 0.3879], ["O", "1a", 0.9439, 0.2473, 0.8753], ["O", "1a", 0.9935, 0.3991, 0.5836]], "relaxed_in": "r²SCAN+U (U = 1 eV on Cr)", "starting_structure": "a calculated one from the Materials Project"}, "ground_state": {"method": "r²SCAN+U", "program": "dft", "energy_above_hull_meV_per_atom": 7, "magnetic_order": "ferromagnetic", "kind_of_order_is_decided_in_this_method": false}, "notes_on_the_results": {"notes": ["The remaining notes are on the crystal's structure and ground state.", "The magnetic order is undecided, since the lowest states are too close to rank with confidence.", "The gap depends on the order: in r²SCAN+U and on the same k-points, another state, with opposed spins and no net moment, has a gap that is 0.10 eV wider."]}, "run_times": {"this_property": ["HSE06 single point (30 atoms, 12 k-points, spin-polarised): 38 s on 16 vCPUs (Intel Xeon).", "HSE06 DFPT permittivity and Born charges with their ground state (30 atoms, 12 k-points, further k-points of its own for the field's response, spin-polarised): 5.7 min on 32 vCPUs (Intel Xeon).", "Together these used 3.2 vCPU-hours."]}}